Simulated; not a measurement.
{"what": "Modifying a surface, as before an etch: added HF, on fluorinated wurtzite ZnO(0001), with 5.6 bridging F per nm²", "coverage": "8 HF molecules in the cell, which is 7.4 per nm², or 2/3 for each (1×1) cell of the unreconstructed face", "series": "The coverage changes, through 1, 2, 4, 6 and 8 in the cell.", "method": "Plane-wave PAW DFT in our DFT code, with a smooth cutoff centred on 570 eV, a Γ-centred 2×2 mesh, a dipole correction, and Gaussian smearing of 0.02 eV, extrapolated to zero. Slabs and gases were relaxed in r²SCAN+rVV10. RPBE, rev-vdW-DF2 and HSE06 are single points on the r²SCAN+rVV10 structures and lattice, and of those only rev-vdW-DF2 has dispersion. The cell keeps the untreated lattice, so a modified layer can be strained. Energies have no zero-point, thermal or spin–orbit terms, and none is a barrier. Each slab's energy had a search for lower electronic states, spin-polarised ones included (a lighter one in HSE06). Each gas is the lowest of a few shapes, in each functional's own lowest spin, which needn't be the measured ground state.", "starting_surface": "Zn₄₈F₆H₆O₄₈, over 108.1 Å². The slab was cut from the bulk crystal, with 4 bilayers, of which the lowest 2 are held. It has one F for every two top Zn, at places that were sought with the learned potential PET-MAD and ranked in r²SCAN+rVV10. Its back has H on half of the O, which fills its bands. The slab is undoped, so the field of the crystal's spontaneous polarisation isn't screened by carriers.", "search": "Basin hopping with short anneals, on the learned potentials PET-MAD-XS and PET-MAD-S (1.6), which have no spin, tried 17,125 structures, with the added atoms on the surface, in its bonds and beneath it. From the lowest, 200 more were tried on another learned potential. The surface's own atoms could move, but none was added or lost. A structure didn't count if a molecule had come off (but for a hydride that hydrogen bonds hold), if two like added atoms had bonded, if one lay among the held atoms, or if it stood over 6 Å above the starting top. DFT calculated 20 of them and relaxed 16, with PET-MAD-S choosing the optimiser's steps. The lowest in this cell needn't be the real surface's form, nor one that it can reach.", "known_errors": "This surface's values haven't been checked against measurements. On elemental metals, r²SCAN+rVV10 overbound 14 measured adatoms by a mean 12% of their bonds (0.41 eV), and RPBE erred by 5%. Against nine measured enthalpies of reactions among main-group gases, the bare electronic energies were off by a mean 2% (0.16 eV) in r²SCAN+rVV10, 8% in RPBE, 5% in rev-vdW-DF2 and 2% in HSE06. Against four of tungsten's fluorides, which also lack spin–orbit coupling, r²SCAN+rVV10 overbound by a mean 7% (0.9 eV). Removal energies haven't been checked against measurements, and aren't etch rates. They can jump by several eV between coverages, with how well the hole heals. Of about 1,600 whose remaining atoms another calculation also reached, a fifth were over 10% lower with the rest in its lowest known form. RPBE's removal energies can be far below the others'. In one test each on Si, TiN and HfO₂, relaxing the slabs in RPBE at its own volume raised them by 1, 5 and 19% (up to 0.65 eV), which closed under a fifth of that difference. A second search, twice as hard and from another seed, ended over 0.05 eV a cell above or below the first in 3 of 78 plain overlayers, and in 33 of 76 rebuilt layers. Those 33 differed by a median 3% of the mean reaction energy (0.04 eV), and four by over 10%. On the same structures and one k-point, VASP differed from our DFT code by a mean 0.7% in both 173 reaction energies (0.01 eV) and 100 removal energies (0.03 eV). Lower structures can still have been missed. A rebuilt layer's shift of levels depends on the structure that its search ended in, which all the methods share. In 76 such layers a second search moved it by a mean 22% (0.24 eV) in r²SCAN+rVV10, and by up to 2 eV, with a change of sign. It moved 78 plain overlayers' shifts by a mean 4%, and seven of those by 0.05 to 0.5 eV.", "lowest_structure_in_r²SCAN+rVV10": "Back bonds broken in the cell: 14 (2 of them to the starting surface's bridging OH, NHₓ or F). Added atoms that lie beneath a neighbour, other than H on N, O or a halogen: 4. Still whole: 0 of the 8 HF. New bonds among the surface's own atoms: 2 Zn–O. Formed, and still on the surface: 4 H₂O (4 bonded to an atom of the surface).", "reaction_energies_eV (negative is downhill)": [{"reaction": "HF(g) → HF(surface, split or whole)", "mean_from_the_starting_surface": {"r²SCAN+rVV10": -1.43, "RPBE": -0.79, "rev-vdW-DF2": -1.18, "HSE06": -1.14}, "methods_on_its_sign": "they agree", "mean_from_6_to_8_in_the_cell": {"r²SCAN+rVV10": -0.82, "RPBE": 0.0, "rev-vdW-DF2": -0.62, "HSE06": -0.48}}], "taking_off_an_atom": {"about": "The energy to take one atom of the surface into the gas, alone or with ligands from within 5 Å. PET-MAD-S ranked up to 12 unlike atoms that have enough within that reach, mostly with only their own and the nearest others, and DFT relaxed what the easiest of those left behind. That had no further search, so each value is an upper bound on its reaction's energy in this cell. A lone atom was taken from a modified site. Bonds and moves are net changes, since a like atom can drop into the hole. Only these products were tried.", "from_this_surface": [{"leaves_as": "ZnF₂(g)", "its_unpaired_electrons_in_r²SCAN+rVV10": 0, "energy_eV": {"r²SCAN+rVV10": 3.74, "RPBE": 1.47, "rev-vdW-DF2": 2.87, "HSE06": 2.63}, "methods_on_the_sign": "they agree", "bonds_cut": {"Zn–O": 1, "Zn–F": 7}, "net_bonds_gained_by_the_rest": {"Zn–O": -1, "Zn–F": -2}, "its_ligands": "It had 2 of its 2 ligands already.", "atoms_tried": 6, "largest_move_of_the_rest_Å": 0.98}, {"leaves_as": "H₂O(g)", "its_unpaired_electrons_in_r²SCAN+rVV10": 0, "energy_eV": {"r²SCAN+rVV10": 1.15, "RPBE": 0.23, "rev-vdW-DF2": 0.94, "HSE06": 0.76}, "methods_on_the_sign": "they agree", "bonds_cut": {"Zn–O": 2}, "net_bonds_gained_by_the_rest": {"Zn–F": 1}, "its_ligands": "It had 2 of its 2 ligands already.", "atoms_tried": 4, "largest_move_of_the_rest_Å": 1.53}]}, "the_modified_layer": {"about": "All in r²SCAN+rVV10, as means over each group. For the surface's own atoms, two numbers are the values before and after the modification. Bonds are judged by distance. A back bond joins two of the starting surface's atoms, other than H and terminal groups, and counts as broken once it's 25% longer or another atom has gone into it. ICOHP (more negative for a stronger covalent bond, and not a bond energy) and the bond order ICOBI come from our DFT code's own, still provisional projection, and compare only between bonds of the same elements. Bader's charges are left out where their basins are in doubt. Löwdin's depend on the projection, and show only trends. The starting surface already has atoms like the added ones, so which count as added, here and in the structure, goes only by matching their places, and differs from the net change. That also counts any contact that has only slipped across our limit for a bond, with hardly a move.", "added_atoms": [{"atoms": "4 F, bonded to 4 Zn, with at least one of those over 0.6 Å above it", "height_over_those_Å": -0.34, "Bader_charge_e": -0.8, "Löwdin_charge_e": -0.73, "F–Zn": {"length_Å": 2.179, "range_Å": [1.96, 2.29], "ICOHP_eV": -0.89, "ICOBI": 0.09}}, {"atoms": "2 F, bonded to 2 Zn", "height_over_those_Å": 1.02, "Bader_charge_e": -0.77, "Löwdin_charge_e": -0.69, "F–Zn": {"length_Å": 2.021, "range_Å": [1.99, 2.05], "ICOHP_eV": -1.36, "ICOBI": 0.15}}, {"atoms": "2 F, bonded to 3 Zn", "height_over_those_Å": 0.85, "Bader_charge_e": -0.77, "Löwdin_charge_e": -0.72, "F–Zn": {"length_Å": 2.106, "range_Å": [1.98, 2.19], "ICOHP_eV": -1.13, "ICOBI": 0.13}}, {"atoms": "8 H, bonded to 1 O", "height_over_those_Å": 0.33, "Bader_charge_e": 0.66, "Löwdin_charge_e": 0.42, "H–O": {"length_Å": 0.987, "ICOHP_eV": -8.91, "ICOBI": 0.7}}], "net_change_in_the_count_of_F_atoms, by_their_bonds_to_atoms_other_than_H": {"F with 2": 4, "F with 4": 4}, "lowest_and_highest_added_atom_over_the_starting_top_Å": [-2.0, 1.0], "mean_distance_to_the_nearest_like_added_atom_Å": {"H": 1.63, "F": 2.6}, "the_surface's_atoms": [{"atoms": "4 lifted O, bonded to 2 H of the added atoms", "rise_Å": 2.27, "Bader_charge_e": [-1.26, -1.26], "change_of_Löwdin_charge_e": 0.49, "back_bonds_an_atom": {"before": 4.0, "kept": 1.0, "broken": 3.0, "new": {"Zn": 0.5}}, "kept_back_bonds": {"to": "Zn", "length_Å": [1.994, 2.211], "ICOHP_eV": [-2.04, -1.09], "ICOBI": [0.28, 0.13]}}, {"atoms": "6 Zn, bonded to 1 F of the added atoms", "rise_Å": -0.12, "Bader_charge_e": [1.32, 1.35], "change_of_Löwdin_charge_e": 0.02, "back_bonds_an_atom": {"before": 4.3, "kept": 3.7, "broken": 0.7}, "kept_back_bonds": {"to": "F, O", "length_Å": [2.028, 2.012], "ICOHP_eV": [-1.75, -1.84], "ICOBI": [0.223, 0.23]}}, {"atoms": "4 Zn, bonded to 2 F of the added atoms", "rise_Å": 0.31, "Bader_charge_e": [1.35, 1.43], "change_of_Löwdin_charge_e": 0.03, "back_bonds_an_atom": {"before": 4.5, "kept": 4.0, "broken": 0.5}, "kept_back_bonds": {"to": "F, O", "length_Å": [2.032, 2.069], "ICOHP_eV": [-1.64, -1.49], "ICOBI": [0.21, 0.185]}}, {"atoms": "4 Zn, bonded to 3 F of the added atoms", "rise_Å": 0.35, "Bader_charge_e": [1.34, 1.45], "change_of_Löwdin_charge_e": 0.05, "back_bonds_an_atom": {"before": 4.5, "kept": 3.0, "broken": 1.5}, "kept_back_bonds": {"to": "F, O", "length_Å": [2.046, 2.04], "ICOHP_eV": [-1.5, -1.52], "ICOBI": [0.186, 0.189]}}], "broken_back_bonds_in_the_cell": 14}, "levels_eV": {"about": "The edges are the highest filled and lowest empty levels on the mesh, from the vacuum over the top face. The whole slab's are often states of its untreated back, so the upper half's take only levels with a third or more of their weight above about the starting slab's middle, and can jump by 1 eV or more as a level crosses that share. They are a thin slab's, which may be surface states, and aren't the bulk's ionisation energy or electron affinity.", "edges": {"r²SCAN+rVV10": {"before": {"whole_slab": [-6.83, -5.19], "upper_half": [-6.83, -5.19]}, "after": {"whole_slab": [-6.54, -4.79], "upper_half": [-6.54, -4.79]}}, "HSE06": {"before": {"whole_slab": [-7.66, -4.72], "upper_half": [-7.66, -4.72]}, "after": {"whole_slab": [-7.51, -4.47], "upper_half": [-7.51, -3.33]}}}, "rise_of_the_vacuum_level_over_the_held_atoms'_potential": {"r²SCAN+rVV10": -0.29, "RPBE": -0.31, "rev-vdW-DF2": -0.37, "HSE06": -0.14}}, "other_structures": {"others_that_r²SCAN+rVV10_relaxed_to_within_0.01_to_0.2_eV_a_cell": 7, "some_with_other_sites_or_bonds (which needn't be the next lowest)": [{"r²SCAN+rVV10_energy_above_this_one_eV_a_cell": 0.01, "added_atoms": "8 H bonded to 1 O; 4 F bonded to 3 Zn; 2 F bonded to 3 Zn, with at least one of those over 0.6 Å above it; 1 F bonded to 1 Zn; 1 F bonded to 4 Zn, with at least one of those over 0.6 Å above it. Broken bonds of the surface's own: 21. New ones: 14."}]}, "structure": {"about": "Relaxed in r²SCAN+rVV10, in Cartesian Å, and without its 54 deepest atoms.", "cell": [[11.174, 0.0, 0.0], [-5.587, 9.677, 0.0], [0.0, 0.0, 30.0]], "added": ["H -3.51 9.23 13.64", "H 2.08 9.23 13.64", "H -0.97 6.36 13.59", "H 4.62 6.36 13.59", "H 3.20 5.55 13.56", "H -2.39 5.55 13.56", "H -2.71 7.83 13.47", "H 2.87 7.82 13.47", "F 8.10 4.31 12.77", "F 2.51 4.31 12.77", "F 8.16 1.55 12.58", "F 2.57 1.55 12.58", "F 1.75 9.61 10.66", "F -3.84 9.61 10.66", "F 7.32 3.14 10.63", "F 1.73 3.14 10.63"], "others": ["O -1.96 6.43 13.46", "O 3.63 6.43 13.46", "F 0.48 6.44 13.13", "F 6.07 6.44 13.13", "O -3.09 8.63 13.01", "O 2.49 8.62 13.01", "F -0.04 3.23 12.80", "F 5.55 3.23 12.80", "F 0.01 9.63 12.78", "F 5.60 9.62 12.78", "Zn 6.33 1.63 11.83", "Zn 0.74 1.63 11.82", "Zn 6.39 4.88 11.79", "Zn 0.81 4.88 11.79", "Zn 0.75 7.93 11.72", "Zn 6.34 7.93 11.71", "Zn 3.75 3.17 11.70", "Zn 9.34 3.17 11.70", "Zn 3.77 0.02 11.66", "Zn 9.35 0.02 11.66", "Zn -1.98 6.38 11.33", "Zn 3.60 6.38 11.33", "O -1.06 8.04 10.84", "O 4.53 8.04 10.84", "O 4.61 4.80 10.83", "O -0.98 4.80 10.83", "O 7.33 6.43 10.83", "O 1.74 6.43 10.82", "O 4.61 1.60 10.81", "O 10.20 1.60 10.81", "Zn 7.37 6.41 8.89", "Zn 1.78 6.41 8.89", "Zn 4.58 1.59 8.89", "Zn 10.16 1.59 8.89", "Zn -1.01 4.81 8.88", "Zn 4.58 4.81 8.88", "Zn -1.03 8.03 8.88", "Zn 4.56 8.03 8.88", "Zn 1.81 9.62 8.69", "Zn -3.78 9.62 8.69", "Zn 1.81 3.20 8.68", "Zn 7.40 3.20 8.68", "O 6.42 8.01 8.21", "O 0.84 8.01 8.21", "O 0.86 1.57 8.21", "O 6.44 1.57 8.21", "O 6.44 4.81 8.21", "O 0.85 4.81 8.21", "O -1.95 6.42 8.17", "O 3.64 6.42 8.17", "O -1.92 9.65 8.16", "O 3.67 9.65 8.16", "O 3.67 3.19 8.15", "O 9.26 3.19 8.15"]}, "run_times": ["r²SCAN+rVV10 relaxation of the starting surface in our DFT code, with other functionals' single points (108 atoms): 796 s on 16 vCPUs (AMD EPYC).", "r²SCAN+rVV10 relaxations of a gas in our DFT code, with other functionals' single points, 3 runs (2 to 3 atoms): 800 to 1,851 s each on 8 vCPUs (AMD EPYC, Intel Xeon).", "relaxations with the treatment undone, on the learned potential PET-MAD-S (1.6): 38 s on 16 vCPUs (Intel Xeon).", "HSE06 single points in our DFT code, from r²SCAN+rVV10's states (108 atoms): 33 s on one H200.", "basin hopping on the learned potentials PET-MAD-XS and PET-MAD-S (1.6), 2 runs (124 atoms): 4,317 to 4,809 s each on 16 vCPUs (AMD EPYC).", "random changes to structures, with no calculation: 8 s on 4 vCPUs (AMD EPYC).", "relaxations with a learned potential, and not DFT (124 atoms): 14 s on one shared H100.", "r²SCAN+rVV10 relaxations of a coverage's candidates in our DFT code, with other functionals' single points (124 atoms): 8,557 s on 16 vCPUs (Intel Xeon).", "r²SCAN+rVV10 relaxations of the surfaces that products leave behind, in our DFT code, with other functionals' single points (121 atoms): 1,373 s on 16 vCPUs (Intel Xeon).", "HSE06 single points in our DFT code, from r²SCAN+rVV10's states (124 atoms): 85 s on one H100."]}